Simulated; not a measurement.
{"formula": "SrRuO3", "space_group": "C222_1", "property": "vacancy", "of": {"defect": "Ru vacancy", "charge": 0}, "method": {"name": "r²SCAN supercell, relaxed in a fixed cell", "program": "dft", "known_error": "In 25 pure metals the vacancy's energy was 0.3 eV from the measured one on average and up to 1.1 eV off; no alloy or metallic compound was checked, and of magnetic compounds only two oxides, whose O vacancies were 0.3 and 0.9 eV too high."}, "notes": ["It is in an antiferromagnetic supercell of 60 atoms that repeats every 9.4 Å.", "In the compound the chemical potential of Ru is at most its element's, and wherever it is lower, the vacancy costs less by as much.", "The remaining notes are on the crystal's structure and ground state.", "Without a U, r²SCAN can turn an insulating oxide or halide with moments into a metal.", "r²SCAN can give a metal moments that are too large, or that the real one lacks, and can choose the wrong order."], "caution": "Some of these results are doubtful; see the notes after them.", "values": {"formation_energy_with_its_atom_put_in_its_element_eV": 1.25, "the_same_with_no_atom_moved_eV": 4.58, "element_as": "hcp Ru (space group P6_3/mmc)", "change_of_net_moment_muB": 2.0}, "structure": {"cell": {"a": 5.597, "b": 9.635, "c": 9.388}, "sites": [["Sr", "4a", 0.0328, 0, 0], ["Sr", "4b", 0, 0.3454, 0.25], ["Ru", "8c", 0.0365, 0.3309, 0.8828], ["O", "4a", 0.5765, 0, 0], ["O", "4b", 0, 0.8308, 0.25], ["O", "8c", 0.1731, 0.2492, 0.4723], ["O", "8c", 0.2368, 0.4104, 0.7231]], "relaxed_in": "r²SCAN", "starting_structure": "a calculated one from the Open Quantum Materials Database"}, "ground_state": {"method": "r²SCAN", "program": "dft", "energy_above_hull_meV_per_atom": 27, "magnetic_order": "antiferromagnetic"}, "notes_on_the_results": {"notes": ["Relaxing moves the nearest atoms: 6 O by 0.05 to 0.31 Å outwards. The only distance that shortens by 0.4 Å or more, to under 3.6 Å, is O–Sr, from 3.20 to 2.72 Å.", "One Sr lies 6.4 Å away, about as far as the supercell reaches, yet its bond to one O, which is 4.3 Å from the defect, goes from 2.83 to 2.71 Å. So the distortion may be that of the defect and its copies together, and a lone one's may differ. A learned potential (PET-OMat) gave DFT its first guess, and found no other low minimum by pushing the atoms around this vacancy. From the undistorted crystal, DFT reached the same energy.", "The remaining notes are on the crystal's structure and ground state.", "The crystal lies 27 meV per atom above another structure of this formula, one from the Materials Project in space group Pnma.", "The ground state leaves out spin–orbit coupling, which is strong on Ru, and can change or remove the moments, and with them the order and any gap."]}, "run_times": {"this_property": ["The learned potential PET-OMat, relaxations of a supercell with a vacancy (59 atoms, 1 defect position): 2.2 min on 16 vCPUs (AMD EPYC).", "r²SCAN relaxation in a fixed cell, 3 runs (3×3×3 k-mesh, spin-polarised): from 2.8 min (60 atoms, 6 steps) to 3.4 min (59 atoms, 8 steps) on 16 vCPUs (AMD EPYC), summing to 9.6 min.", "r²SCAN single point, 3 runs (spin-polarised): from 17 s (20 atoms, 81 k-points) to 2.4 min (20 atoms, 600 k-points) on 16 vCPUs (AMD EPYC), summing to 4.5 min.", "r²SCAN single point, 2 runs (200 k-points, spin-polarised): 6.0 min (59 atoms) and 6.3 min (60 atoms) on 32 vCPUs (AMD EPYC).", "Together these used 11 vCPU-hours.", "Its runs, timed or not, include those on the perfect crystal, but not any shared ones behind its element's energy."]}}